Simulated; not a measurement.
{"formula": "Nb2Se3", "space_group": "C2/m", "property": "orbital make-up of the electronic states", "method": {"name": "r²SCAN+rVV10, with Löwdin's projections of the states", "program": "our DFT code", "known_error": "In our tests on 61 crystals, our DFT code and VASP agreed within 0.05 eV on a centre and 1 point on a share nine times in ten, but another choice of orbitals often changes a share by 10 to 60% of itself, and typically moves a centre by 0.1 eV, or by 0.3 for an early metal's d and 0.7 for a metal's p."}, "notes": ["Our DFT code projects the states on free atoms' orbitals, made orthogonal by Löwdin's method, and our own script averages over energy, so counts and shares are approximate.", "A shell's centre is the mean energy of the middle 80% of its filled states, over all its element's atoms, and its marks are the means around their 10% and 90% points. Its count includes its share of the bonds, so a formally empty shell has one too.", "Energies are from the Fermi level, and states are counted down to −17 eV. A shell may have gaps between its marks, so its centre is a mean and needn't be a level. Weight in a distant band can pull a mark far out, and the centre too.", "Densities of states are of both spins, and are converged to about 5%, except beside narrow peaks and in dips. Those at the Fermi level are averaged over about 0.1 eV, so beside a steep edge they take in its tail.", "The rest of the states lies in shells that aren't named, such as most elements' outer s, or in no orbital, as between the atoms. Most metals' empty p shells aren't projected on, so their neighbours' counts and shares take in part of that weight.", "These states are calculated without spin–orbit coupling, which would split Se 4p."], "caution": "The crystal's structure or ground state is in some doubt; see the notes after the results.", "values": {"filled_shells": {"Nb 4d": {"electrons_per_atom": 4.2, "centre_eV": -2.75, "lower_mark_eV": null, "upper_mark_eV": -0.6}, "Se 4p": {"electrons_per_atom": 4.3, "centre_eV": -3.55, "lower_mark_eV": -5.4, "upper_mark_eV": -1.5}}, "states_at_the_fermi_level_per_eV_per_atom": 0.16, "mean_states_per_eV_per_atom_in_ranges_from_the_fermi_level": {"−1.5 to 0 eV": 0.57, "−0.3 to 0 eV": 0.13, "0 to 0.3 eV": 0.48, "0 to 1.5 eV": 0.42}, "shares_at_the_fermi_level_percent": {"Nb 4d": 72, "Se 4p": 24, "the rest": 4}, "states_at_the_fermi_level_per_eV_per_atom_of_its_element": {"Nb 4d": 0.29, "Se 4p": 0.064}}, "structure": {"cell": {"a": 13.403, "b": 3.352, "c": 11.928, "beta": 123.01}, "sites": [["Nb", "4i", 0.0864, 0, 0.1396], ["Nb", "4i", 0.2507, 0, 0.6058], ["Se", "4i", 0.0828, 0, 0.3527], ["Se", "4i", 0.3183, 0, 0.2869], ["Se", "4i", 0.3967, 0, 0.0273]], "relaxed_in": "r²SCAN+rVV10", "starting_structure": "a calculated one from the Alexandria database"}, "ground_state": {"method": "r²SCAN+rVV10", "program": "our DFT code", "energy_above_hull_meV_per_atom": 91, "magnetic_order": "none"}, "notes_on_the_results": {"notes": ["Part of Nb 4d lies far down, among the s bands, which pull its lower mark down to −7.6 eV, so that isn't given as a value.", "Within 1.5 eV of the Fermi level the density of states, per eV and atom and averaged over about 0.1 eV, is highest (1.08) at −1.25 eV. It stays above half of that from −1.83 to −1.07 eV, which reaches beyond those 1.5 eV. Within 1.5 eV of the Fermi level it is lowest (0.10) at −0.10 eV.", "The remaining notes are on the crystal's structure and ground state.", "Another structure of this formula, a measured one (COD 2107255) in space group P2_1/m, lies 62 meV per atom below the crystal."]}, "run_times": {"this_property": ["Our DFT code, r²SCAN+rVV10 single point with density of states (10 atoms, 11×11×11 k-mesh, 20×20×20 k-mesh for the density of states): 3.1 min on 16 vCPUs (AMD EPYC)."]}}